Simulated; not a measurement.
{"formula": "NbO2", "space_group": "I4_1/a", "property": "the elastic constants, and the bulk, shear and Young's moduli", "method": {"name": "small strains, starting from the crystal as relaxed in r²SCAN", "program": "VASP 6.6.1", "run_in": "r²SCAN", "as_run": ["VASP strained the relaxed crystal, in r²SCAN."], "in_general": "The cell is strained slightly along each independent direction, its atoms are relaxed, and the elastic constants are read from the stresses, in the ground state's own method and magnetic order. The moduli are Hill's means for a dense polycrystal at 0 K. They say how a perfect crystal gives at first, and nothing of when it yields or breaks. Our DFT code, VASP or ABINIT gives the forces and stresses, and our own scripts fit the constants to them. Outside our DFT code they also relax the atoms, and they correct VASP's stress for its cutoff."}, "notes": ["VASP strained the relaxed crystal, in r²SCAN."], "values": {"bulk_modulus_in_GPa": 237, "shear_modulus_in_GPa": 91, "Young's_modulus_in_GPa": 243}, "structure": {"origin_choice": 2, "cell": {"a": 13.728, "c": 5.992}, "sites": [["Nb", "16f", 0.114, 0.1245, 0.4736], ["Nb", "16f", 0.1251, 0.3846, 0.2206], ["O", "16f", 0.0127, 0.3743, -0.0101], ["O", "16f", 0.0259, 0.3757, 0.5031], ["O", "16f", 0.125, 0.0239, 0.7486], ["O", "16f", 0.1251, 0.0129, 0.2575]], "relaxed_in": "r²SCAN", "starting_structure": "a measured one from the Crystallography Open Database"}, "notes_on_the_results": {"notes": ["Elastic constants in GPa (atoms relaxed under strains of about 1%, x along a and y in the plane of a and b): C₁₁ = 395, C₁₂ = 125, C₁₃ = 176, C₃₃ = 392, C₄₄ = 91.8, C₆₆ = 56.4, C₁₆ = −0.4.", "A polycrystal, by Hill's mean: bulk modulus 237 GPa, shear modulus 91.4 GPa, Young's modulus 243 GPa, Poisson's ratio 0.33."]}, "run_times": {"this_calculation": ["The learned potential PET-OMat, finite-difference Hessian to precondition DFT's relaxation, 5 runs (48 atoms): 15 to 23 s each on 4 vCPUs, summing to 94 s.", "VASP, r²SCAN relaxation in a fixed cell for the elastic constants, 5 runs (48 atoms, 160 k-points): from 44 min (3 steps) to 6.8 h (8 steps) on 32 vCPUs, summing to 19 h.", "Together these used 595 vCPU-hours."]}}